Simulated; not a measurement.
{"formula": "SrCaMnSe3", "space_group": "Cmcm", "property": "relaxed structure and formation energy", "method": {"name": "r²SCAN+rVV10", "program": "dft", "known_error": "On compounds with a large volume per atom in our tests, it missed measured formation enthalpies by 0.06 eV per atom and volumes by 1.7% on average. Its competing phases and elements may have used any of our builds. Put on one zero, their energies agreed within 0.13 meV per atom in nine of ten, but about one magnetic run in fifty ended in another state."}, "notes": ["A learned potential took the relaxation's first steps, and DFT finished it. No distortion of lower symmetry was looked for, except any that an order of spins or orbitals brings, so the crystal may be unstable against one.", "The hull is built from a list of measured and predicted phases of these elements, in the same method. Most of those were relaxed by a learned potential and then loosely by DFT, which in a few left the potential's cell as it was.", "In our tests the cohesive energies of 22 transition metals missed by 0.4 eV per atom on average, and a compound carries its elements' errors in proportion.", "A label such as Se1 counts that element's sites, in the structure's order.", "Our list of phases has no other structure of this formula, so none was compared.", "Its gap is called direct or indirect in the zone of the magnetic cell, which is twice as large as the crystal's primitive cell and folds its bands.", "Without a U, the gap in r²SCAN+rVV10 of a compound with moments on an open d shell can be several times too narrow.", "r²SCAN+rVV10 can choose the wrong magnetic order, or give one to a crystal that really has none."], "caution": "Some of these results are doubtful; see the notes after them.", "values": {"formation_energy_eV_per_atom": -1.827, "energy_above_hull_meV_per_atom": 58, "cohesive_energy_eV_per_atom": 4.45, "band_gap_eV": 1.96, "gap_is_direct": false, "least_direct_gap_eV": 2.0, "density_g_per_cm3": 4.45, "volume_Å3_per_atom": 26.1, "magnetic_order": "antiferromagnetic", "kind_of_order_is_decided_in_this_method": true, "net_moment_μB_per_formula_unit": 0.0, "dimensions_of_bonding": 3, "is_polar": false, "nearest_neighbours_Å": {"Mn–Se": 2.48, "Ca–Se": 2.94, "Sr–Se": 3.16}, "neighbours": {"Sr": "8 Se (2 at 3.16, 4 at 3.19 and 2 at 3.89 Å) and 3 Mn (2 at 3.64 and 1 at 3.84 Å) [1 more Se at 4.45 Å]", "Ca": "6 Se (4 at 2.94 and 2 at 2.96 Å) [CaSe₆ octahedron]", "Mn": "4 Se (2 at 2.48 and 2 at 2.55 Å) [MnSe₄ tetrahedron, angles 103 to 111°]", "Se1": "2 Mn at 2.55 Å (110° apart), 2 Ca at 2.96 Å and 2 Sr at 3.16 Å", "Se2": "1 Mn at 2.48 Å, 2 Ca at 2.94 Å and 3 Sr (2 at 3.19 and 1 at 3.89 Å)"}, "shortest_distances_of_other_pairs_Å": {"Ca–Mn": 3.47}, "lowest_mixture_of_other_formulas": [{"formula": "CaSe", "space_group": "Fm-3m", "share_of_atoms": 0.333, "formation_energy_eV_per_atom": -2.337, "structure_is_from": "the Materials Project"}, {"formula": "MnSe", "space_group": "P6_3/mmc", "share_of_atoms": 0.333, "formation_energy_eV_per_atom": -0.93, "structure_is_from": "the Materials Project"}, {"formula": "SrSe", "space_group": "Fm-3m", "share_of_atoms": 0.333, "formation_energy_eV_per_atom": -2.388, "structure_is_from": "the Materials Project"}], "energy_above_that_mixture_meV_per_atom": 58}, "structure": {"cell": {"a": 4.171, "b": 13.65, "c": 11.002}, "sites": [["Sr", "4c", 0, 0.2458, 0.25], ["Ca", "4a", 0, 0, 0], ["Mn", "4c", 0, 0.5268, 0.25], ["Se", "4c", 0, 0.9198, 0.25], ["Se", "8f", 0, 0.3598, 0.5739]], "relaxed_in": "r²SCAN+rVV10", "before_relaxation": {"source": "a calculated one from the Open Quantum Materials Database", "space_group": "Cmcm", "cell": {"a": 4.202, "b": 13.786, "c": 11.139}, "sites": [["Sr", "4c", 0, 0.2465, 0.25], ["Ca", "4a", 0, 0, 0], ["Mn", "4c", 0, 0.5296, 0.25], ["Se", "4c", 0, 0.9209, 0.25], ["Se", "8f", 0, 0.36, 0.5749]]}}, "notes_on_the_results": {"notes": ["In a separate calculation of its elastic constants at 0 K, a strain lowered the structure's energy, so it came out mechanically unstable. These values are for it undistorted.", "Through its 8 Se, Sr shares faces with 2 Sr, edges with 4 Sr, 6 Ca and 3 Mn, and corners with 4 Ca and 4 Mn. Through its 6 Se, Ca shares edges with 6 Sr, 2 Ca and 4 Mn, and corners with 4 Sr and 2 Ca (Ca–Se–Ca 137°). Through its 4 Se, Mn shares edges with 3 Sr and 4 Ca, and corners with 4 Sr and 2 Mn (Mn–Se–Mn 110°).", "The formation energy is relative to fcc Sr (ferromagnetic in r²SCAN+rVV10, unlike the real metal; the moments lower that metal by about 8 meV per Sr atom), fcc Ca, antiferromagnetic δ-Mn (lower in r²SCAN+rVV10 than its usual form) and trigonal Se."]}, "run_times": {"relaxation_and_ground_state": ["The learned potential PET-OMat, first guess at the structure, which DFT may not use (12 atoms): 16 s on 4 vCPUs (AMD EPYC).", "r²SCAN+rVV10 single point, 4 runs (12 atoms, spin-polarised): from 19 s (40 k-points) to 24 s (48 k-points, light settings) on 4 vCPUs (AMD EPYC), summing to 82 s.", "r²SCAN+rVV10 single point, 9 runs (spin-polarised): from 10 s (24 atoms, 24 k-points, light settings) to 30 s (24 atoms, 72 k-points) on 16 vCPUs (AMD EPYC), summing to 2.1 min.", "r²SCAN+rVV10 relaxation, 2 runs (spin-polarised, 5 steps): 12 s (12 atoms, 40 k-points) and 25 s (24 atoms, 20 k-points) on 16 vCPUs (AMD EPYC).", "r²SCAN+rVV10 single point with band energies, 3 runs (24 atoms, 72 k-points, spin-polarised): from 57 s (bands at 41 k-points) to 69 s (bands at 70 k-points) on 16 vCPUs (AMD EPYC), summing to 3.1 min.", "Together these used 1.7 vCPU-hours."]}}